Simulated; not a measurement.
{"molecule": "CuF2", "what": "How copper difluoride ionises, takes up an electron and breaks into ions, in the gas", "formula": "CuF2", "about": "Each species is calculated as one molecule in vacuum, in its lowest form found. Molecules are chosen to fill series, and some have never been made.", "series": ["The ions of MF2, in the gas", "The ions of CuFX, in the gas", "The ions of CuX2, in the gas", "The ions of CuH₂₋ₙFₙ, in the gas", "The ions of CuF₂₋ₙClₙ, in the gas", "The ions of CuF₂₋ₙ(NH2)ₙ, in the gas", "The ions of CuF₂₋ₙ(OH)ₙ, in the gas", "The ions of CuF₂₋ₙ(hfac)ₙ, in the gas", "The ions of CuF₂₋ₙ(dmap)ₙ, in the gas", "Ions by the loss of F from MF2, in the gas", "Ions by the loss of F from CuFX, in the gas", "Ions by the loss of X from CuFX, in the gas", "Ions by the loss of X from CuX2, in the gas"], "method": {"program": "PySCF 2.15.1, with density fitting. Our own code converges most of its orbitals, by direct minimisation, moves the atoms, and does some of its sums in a faster order.", "structures": "Relaxed in ωB97X-D3(BJ) and def2-TZVP (def2-SVP on C and H past 12 atoms), with core potentials beyond Kr, and with diffuse s and p functions for an anion. Differences of its forces gave the harmonic vibrations. Hirshfeld's charges and spins rest on spherical, spin-restricted Hartree–Fock atoms in their ground configurations, with fractional fillings.", "search": "A neutral's shapes, conformers and spins were searched with the learned potential OrbMol-v2, and then with DFT. Each ion was relaxed in its likely spins, first in def2-SVP, from the neutral's structure, from forms that the potential proposed and, with up to 8 atoms, from stretched and bent ones. It's the lowest form that any start reached, even if its bonds changed. Other isomers weren't searched for, and may lie lower.", "energies": "Differences of single points on those structures, with all electrons and scalar relativity (X2C), in x2c-TZVPPall with diffuse s, p and d functions (on H, x2c-TZVPall with a diffuse s). Each electronic state is the lowest found in ωB97X-D3(BJ), and the other methods start from it. Open shells are unrestricted, and so is a singlet where that was found to lower it. The main method is ωB97M-V, whose VV10 term is added after convergence, and B2GP-PLYP is a double hybrid. Each species has the spin that is lowest in ωB97M-V, unless all three other functionals put another lower. PBE0, and r²SCAN more so, tend to spread a hole or an extra electron too widely, which makes such ions too stable. An anion counts only if it holds its electron, in ωB97M-V and at its own structure, since the energy of one that doesn't depends on the basis.", "CCSD(T)": "On BHandHLYP's determinant of the same state, in x2c-QZVPPall with diffuse s to f functions (on H, x2c-TZVPPall with diffuse s and p). The empty orbitals are cut to the natural ones with fillings over about 10⁻⁴, and MP2 adds the rest. The valence is correlated, with the outer core of groups 1 to 12 and the filled d shell of groups 13 and 14. It isn't extrapolated to a complete basis.", "shared_terms": "Every method's value includes the same spin–orbit shift, from two-component X2C with Boettger's screening, in a split-valence basis, with 30% exact and 70% non-collinear Slater exchange, whose spin part is scaled where a transition metal's spin would otherwise change. In tests that scaling itself lowered a state by up to 0.14 eV (2% of an ionisation energy), and which states had it isn't recorded. The shift can also miss much of a degenerate level's lowering, which matters most in small radicals of heavy metals. Adiabatic values and thresholds are for 0 K, with the same unscaled zero-point energies. Vertical ones have none. An affinity is positive where the anion lies below the neutral.", "neutrals_whose_search_was_refined_in_PBE0-D3(BJ)_in_dft": ["CuF2", "CuF"]}, "checks_against_measurements": ["On 24 measured vertical ionisation energies of transition metals' compounds (d⁰ and d¹⁰ halides and oxides, metallocenes and two carbonyls), ωB97M-V is off by a mean of 0.22 eV (2.3%), which passes the limit of 5% that was set beforehand, as do its trends. Its mean signed error is -0.7%, and its largest is 0.64 eV. Its differences between related molecules are 32% off, and 27 of the 30 that are clearly not zero have the right sign. The other methods' mean errors are PBE0-D3(BJ) 3.5% on 24, r²SCAN-D4 4.2% on 24, B2GP-PLYP-D3(BJ) 4.2% on 24, CCSD(T) 1.6% on 16.", "On 23 measured adiabatic ionisation energies of transition metals' compounds (small oxides, carbonyls, Cp compounds and three monofluorides), ωB97M-V is off by a mean of 0.22 eV (2.9%), which passes the limit of 5% that was set beforehand, as do its trends. It had no case like this one, so this counts as unchecked.", "On 36 measured adiabatic electron affinities of transition metals' compounds (mostly oxides and carbonyls, with only two halides), ωB97M-V is off by a mean of 0.20 eV (9.8%), which passes the limit of 12% that was set beforehand, as do its trends. It had no case like this one, so this counts as unchecked.", "On 14 measured vertical detachment energies (two thirds of them of metal halides' closed-shell anions), ωB97M-V is off by a mean of 0.13 eV (2.7%), but that is too few to judge. It gave no value for 1 more. Its mean signed error is -2.0%, and its largest is 0.22 eV. Its differences between related molecules are 17% off, and 5 of the 5 that are clearly not zero have the right sign. The other methods' mean errors are PBE0-D3(BJ) 11.1% on 14, r²SCAN-D4 15.0% on 14, B2GP-PLYP-D3(BJ) 5.4% on 14, CCSD(T) 1.2% on 14.", "On 16 measured thresholds of dissociative ionisation (of halomethanes, three hydrides and three carbonyls), ωB97M-V is off by a mean of 0.25 eV (2.1%), which passes the limit of 3% that was set beforehand, as do its trends. It had no case like this one, so this counts as unchecked.", "Vertical affinities and the other thresholds have no check of their own."], "check_of_the_search": "120 of these molecules, of up to 25 atoms, were drawn at random and calculated again from other starts, with twice the search. Of 63 main-group ones, 59 kept their ionisation energies and adiabatic affinity within 0.05 eV (about 0.5% of an ionisation energy), and in 1 a value changed by over 0.2 eV or only one search found the ion. Of 57 with a transition metal, 54 kept their ionisation energies and adiabatic affinity within 0.05 eV (about 0.5% of an ionisation energy), and in none a value changed by over 0.2 eV or only one search found the ion.", "check_in_a_second_code": "Psi4 1.11 repeated ωB97M-V's single points for 56 small molecules drawn at random, from its own first guess and with no search for the electronic state. Of 99 adiabatic ionisation energies and affinities, 88 agree within 0.02 eV (about 0.2% of an ionisation energy, or 1% of an affinity), and 9 differ by over 0.1 eV. In 8 of those Psi4's total energies are the higher, as they would be if it stopped in a higher state. The median difference is 0.3 meV. ", "doubts": ["Some of these results are doubtful; see the notes after them."], "ionisation": {"vertical_ionisation_energy": {"eV": {"ωB97M-V": 13.15, "PBE0-D3(BJ)": 12.77, "r²SCAN-D4": 12.23, "B2GP-PLYP-D3(BJ)": 13.35, "CCSD(T)": 13.43}, "agreement": "They agree on its sign, and span 1.20 eV (9% of ωB97M-V's).", "of_which_eV": {"spin–orbit": 0.01}}, "adiabatic_ionisation_energy": {"eV": {"ωB97M-V": 13.1, "PBE0-D3(BJ)": 12.77, "r²SCAN-D4": 12.24, "B2GP-PLYP-D3(BJ)": 13.6, "CCSD(T)": 13.41}, "agreement": "They agree on its sign, and span 1.36 eV (10% of ωB97M-V's).", "of_which_eV": {"zero-point": -0.02, "spin–orbit": 0.02}}, "the_ion's_relaxation_from_the_neutral's_structure_in_ωB97M-V_eV": -0.03, "the_orbital_that_is_emptied_in_ωB97M-V": {"percent_on": {"F 2p": 76, "Cu 3d": 23}, "rms_radius_Å": 1.6, "without_that_electron_it_is_a": "triplet"}}, "attachment": {"vertical_electron_affinity": {"eV": {"ωB97M-V": 3.25, "PBE0-D3(BJ)": 3.14, "r²SCAN-D4": 3.29, "B2GP-PLYP-D3(BJ)": 3.83, "CCSD(T)": 3.39}, "agreement": "They agree on its sign, and span 0.69 eV (21% of ωB97M-V's).", "of_which_eV": {"spin–orbit": -0.04}}, "adiabatic_electron_affinity": {"eV": {"ωB97M-V": 3.34, "PBE0-D3(BJ)": 3.2, "r²SCAN-D4": 3.32, "B2GP-PLYP-D3(BJ)": 3.9, "CCSD(T)": 3.42}, "agreement": "They agree on its sign, and span 0.70 eV (21% of ωB97M-V's).", "of_which_eV": {"zero-point": 0.02, "spin–orbit": -0.04}}, "anion's_vertical_detachment_energy": {"eV": {"ωB97M-V": 3.54, "PBE0-D3(BJ)": 3.42, "r²SCAN-D4": 3.56, "B2GP-PLYP-D3(BJ)": 4.11, "CCSD(T)": 3.68}, "agreement": "They agree on its sign, and span 0.69 eV (19% of ωB97M-V's).", "of_which_eV": {"spin–orbit": -0.03}}, "the_ion's_relaxation_from_the_neutral's_structure_in_ωB97M-V_eV": -0.07, "the_extra_electron's_orbital_in_the_relaxed_anion_in_ωB97M-V": {"percent_on": {"Cu 3d": 67, "Cu 4s": 24, "F 2p": 7}, "rms_radius_Å": 1.1, "without_that_electron_it_is_a": "doublet"}}, "breaking": {"a_threshold_is": "The least energy that an electron has to bring, for two parts at rest in their lowest forms. An ion can appear later than that, since no barrier or rate of breaking is calculated, and attachment happens only at the molecule's resonances, which aren't calculated either. A negative threshold means that the step gives out energy. To break a bond into neutrals or an ion pair, an electron usually has to excite the molecule first, which can take several eV more than the energy given. Only the breaks that are listed were calculated, and another, such as one within a ligand or the loss of H2 or HX, may need less.", "breaks": [{"parts": [{"species": "CuF", "name": "copper monofluoride", "spins": {"CuF": "singlet", "CuF⁺": "doublet", "CuF⁻": "doublet"}, "in_ωB97M-V_eV": {"adiabatic ionisation energy": 10.36, "adiabatic electron affinity": 1.19}}, {"species": "F", "name": "fluorine atom", "spins": {"F": "doublet", "F⁺": "triplet", "F⁻": "singlet"}, "in_ωB97M-V_eV": {"adiabatic ionisation energy": 17.43, "adiabatic electron affinity": 3.34}}], "thresholds": [{"bond dissociation energy at 0 K": "CuF2 → CuF + F", "eV": {"ωB97M-V": 3.75, "PBE0-D3(BJ)": 3.81, "r²SCAN-D4": 4.03, "B2GP-PLYP-D3(BJ)": 3.29, "CCSD(T)": 3.79}, "agreement": "They agree on its sign, and span 0.74 eV (20% of ωB97M-V's).", "of_which_eV": {"zero-point": -0.07, "spin–orbit": 0.04}}, {"dissociative ionisation": "e⁻ + CuF2 → CuF⁺ + F + 2 e⁻", "eV": {"ωB97M-V": 14.11, "PBE0-D3(BJ)": 14.08, "r²SCAN-D4": 14.3, "B2GP-PLYP-D3(BJ)": 14.25, "CCSD(T)": 14.33}, "agreement": "They agree on its sign, and span 0.25 eV (2% of ωB97M-V's).", "of_which_eV": {"zero-point": -0.07, "spin–orbit": 0.02}, "dissociation_energy_of_CuF2⁺_into_these_in_ωB97M-V_eV": 1.01}, {"dissociative ionisation": "e⁻ + CuF2 → CuF + F⁺ + 2 e⁻", "eV": {"ωB97M-V": 21.18, "PBE0-D3(BJ)": 21.24, "r²SCAN-D4": 21.55, "B2GP-PLYP-D3(BJ)": 20.66, "CCSD(T)": 21.11}, "agreement": "They agree on its sign, and span 0.89 eV (4% of ωB97M-V's).", "of_which_eV": {"zero-point": -0.07, "spin–orbit": 0.04}, "dissociation_energy_of_CuF2⁺_into_these_in_ωB97M-V_eV": 8.08}, {"dissociative attachment": "e⁻ + CuF2 → CuF⁻ + F", "eV": {"ωB97M-V": 2.56, "PBE0-D3(BJ)": 2.48, "r²SCAN-D4": 2.51, "B2GP-PLYP-D3(BJ)": 2.05, "CCSD(T)": 2.56}, "agreement": "They agree on its sign, and span 0.51 eV (20% of ωB97M-V's).", "of_which_eV": {"zero-point": -0.08, "spin–orbit": 0.04}, "dissociation_energy_of_CuF2⁻_into_these_in_ωB97M-V_eV": 5.9}, {"dissociative attachment": "e⁻ + CuF2 → CuF + F⁻", "eV": {"ωB97M-V": 0.42, "PBE0-D3(BJ)": 0.59, "r²SCAN-D4": 0.74, "B2GP-PLYP-D3(BJ)": -0.06, "CCSD(T)": 0.44}, "agreement": "They disagree on its sign, and span 0.80 eV (190% of ωB97M-V's).", "of_which_eV": {"zero-point": -0.07, "spin–orbit": 0.04}, "dissociation_energy_of_CuF2⁻_into_these_in_ωB97M-V_eV": 3.76}, {"ion pair": "e⁻ + CuF2 → CuF⁺ + F⁻ + e⁻", "eV": {"ωB97M-V": 10.77, "PBE0-D3(BJ)": 10.86, "r²SCAN-D4": 11.02, "B2GP-PLYP-D3(BJ)": 10.9, "CCSD(T)": 10.98}, "agreement": "They agree on its sign, and span 0.25 eV (2% of ωB97M-V's).", "of_which_eV": {"zero-point": -0.07, "spin–orbit": 0.02}}]}], "notes": ["In ωB97M-V the lowest dissociative ionisation here is e⁻ + CuF2 → CuF⁺ + F + 2 e⁻, at 14.11 eV. It's the lowest in the other methods too.", "In ωB97M-V the lowest dissociative attachment here is e⁻ + CuF2 → CuF + F⁻, at 0.42 eV. It's the lowest in the other methods too."]}, "structures": [{"species": "CuF2", "spin": "doublet", "⟨S²⟩_in_ωB97M-V": 0.75, "in_ωB97X-D3(BJ)": {"parts": [{"part": "Cu", "count": 1, "Hirshfeld_charge_e": 0.85, "Hirshfeld_spin": 0.89}, {"part": "F", "count": 2, "distances_Å": {"Cu–F": 1.73}, "Hirshfeld_charge_e": -0.43, "Hirshfeld_spin": 0.06}], "angles_degrees": {"F–Cu–F": [180]}, "zero_point_energy_eV": 0.108, "harmonic_wavenumbers_cm⁻¹": "190 191 615 741", "atoms_Å": "Cu 0.000 0.000 0.000; F 1.617 -0.152 0.596; F -1.617 0.152 -0.596"}}, {"species": "CuF2⁺", "spin": "triplet", "⟨S²⟩_in_ωB97M-V": 2.01, "spins_relaxed": ["singlet", "triplet", "quintet"], "electronic_energies_of_other_low_spins_over_this_one_eV": {"singlet": {"ωB97M-V": 0.21, "PBE0-D3(BJ)": 0.3, "r²SCAN-D4": 0.44, "B2GP-PLYP-D3(BJ)": -0.05, "note": "This is a mixture of spins (⟨S²⟩ is 1.01 in ωB97M-V), so the pure singlet's gap may differ much. It's probably about twice as large."}}, "starts_relaxed": {"by the learned potential": 48, "by DFT": 14}, "in_ωB97X-D3(BJ)": {"parts": [{"part": "Cu", "count": 1, "Hirshfeld_charge_e": 1.15, "Hirshfeld_spin": 0.96}, {"part": "F", "count": 1, "distances_Å": {"Cu–F": 1.769}, "Hirshfeld_charge_e": 0.03, "Hirshfeld_spin": 0.69}, {"part": "F", "count": 1, "distances_Å": {"Cu–F": 1.668}, "Hirshfeld_charge_e": -0.18, "Hirshfeld_spin": 0.36}], "angles_degrees": {"F–Cu–F": [180]}, "zero_point_energy_eV": 0.087, "harmonic_wavenumbers_cm⁻¹": "112 170 349 773", "atoms_Å": "Cu 0.000 0.000 0.000; F 1.654 -0.137 0.612; F -1.560 0.129 -0.576"}}, {"species": "CuF2⁻", "spin": "singlet", "starts_relaxed": {"by the learned potential": 20, "by DFT": 6}, "in_ωB97X-D3(BJ)": {"parts": [{"part": "Cu", "count": 1, "Hirshfeld_charge_e": 0.09}, {"part": "F", "count": 2, "distances_Å": {"Cu–F": 1.82}, "Hirshfeld_charge_e": -0.55}], "angles_degrees": {"F–Cu–F": [180]}, "zero_point_energy_eV": 0.086, "harmonic_wavenumbers_cm⁻¹": "172 173 464 579", "atoms_Å": "Cu 0.000 0.000 0.000; F 1.693 -0.193 0.638; F -1.692 0.191 -0.641"}}], "notes_on_the_results": {"doubts": ["The methods disagree on the spin of CuF2⁺: the singlet is lower in B2GP-PLYP-D3(BJ), by up to 0.05 eV. The relaxed CuF2⁺ is taken as the triplet in every method.", "In r²SCAN-D4, CuF2⁺ slid away from the electronic state that it started in.", "In r²SCAN-D4, CuF2⁺ at the neutral's structure slid away from the electronic state that it started in.", "In B2GP-PLYP-D3(BJ) the adiabatic ionisation energy is above the vertical one, by up to 0.27 eV in electronic energy, which a method's own lowest structures and states couldn't give. These are single points on ωB97X-D3(BJ)'s, so at least one of the two values is poor there."]}, "run_times": ["ωB97X-D3(BJ) relaxations of a neutral species, with its vibrations, and its single points in four functionals and with spin–orbit coupling, and its ions at that structure, its Hartree–Fock orbitals and its dipole in small fields, in PySCF, 3 runs (1 to 3 atoms): 14 to 304 s each on 4 vCPUs (AMD EPYC, Intel Xeon).", "CCSD(T) in a quadruple-zeta basis, in PySCF, 6 runs (3 atoms): 44 to 192 s each on 16 vCPUs (AMD EPYC, Intel Xeon).", "search over the ions' shapes, conformers and spins, with the learned potential OrbMol-v2 (3 atoms): 19 s on 4 vCPUs (Intel Xeon).", "ωB97X-D3(BJ) relaxations of a cation, with its vibrations, and its single points in four functionals and with spin–orbit coupling, in PySCF, 3 runs (1 to 3 atoms): 10 to 349 s each on 4 vCPUs (AMD EPYC).", "ωB97X-D3(BJ) relaxations of an anion, with its vibrations, and its single points in four functionals and with spin–orbit coupling, in PySCF, 3 runs (1 to 3 atoms): 13 to 155 s each on 4 vCPUs (AMD EPYC).", "CCSD(T) in a quadruple-zeta basis, in PySCF, 3 runs (2 atoms): 59 to 134 s each on 8 vCPUs (AMD EPYC).", "CCSD(T) in a quadruple-zeta basis, in PySCF, 3 runs (1 atoms): 7 to 8 s each on 4 vCPUs (AMD EPYC)."]}